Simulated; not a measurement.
{"formula": "Sc5BeAl4", "space_group": "P4/mmm", "property": "electric field gradients and quadrupole couplings", "method": {"name": "r²SCAN", "program": "dft", "known_error": "In our tests on 74 crystals, 83 quadrupole couplings of various elements lay typically 10% from the measured ones, and within 25% four times in five, though small ones can be far off."}, "notes": ["The gradients are for atoms at rest. Vzz is the tensor's principal value of largest size. A coupling is the size of eQVzz/h, for the isotope's tabulated quadrupole moment Q (Stone, IAEA, INDC(NDS)-0833, 2021). A site's number counts its element's sites in the structure's order."], "caution": "Some of these results are doubtful; see the notes after them.", "structure": {"cell": {"a": 3.227, "c": 17.813}, "sites": [["Sc", "1a", 0, 0, 0], ["Sc", "2g", 0, 0, 0.2083], ["Sc", "2g", 0, 0, 0.4145], ["Be", "1d", 0.5, 0.5, 0.5], ["Al", "2h", 0.5, 0.5, 0.1043], ["Al", "2h", 0.5, 0.5, 0.3122]], "relaxed_in": "r²SCAN", "starting_structure": "a calculated one from the Alexandria database"}, "values": {"sites": {"Sc1": {"Vzz_1e21_V_per_m2": 0.68, "asymmetry": 0.0, "isotope": "45Sc", "quadrupole_coupling_size_MHz": 3.6, "highest_NQR_line_MHz": 0.771}, "Sc2": {"Vzz_1e21_V_per_m2": 0.51, "asymmetry": 0.0, "isotope": "45Sc", "quadrupole_coupling_size_MHz": 2.74, "highest_NQR_line_MHz": 0.587}, "Sc3": {"Vzz_1e21_V_per_m2": 0.75, "asymmetry": 0.0, "isotope": "45Sc", "quadrupole_coupling_size_MHz": 4.01, "highest_NQR_line_MHz": 0.86}, "Be": {"Vzz_1e21_V_per_m2": 0.19, "asymmetry": 0.0, "isotope": "9Be", "quadrupole_coupling_size_MHz": 0.24, "highest_NQR_line_MHz": 0.12}, "Al1": {"Vzz_1e21_V_per_m2": -0.88, "asymmetry": 0.0, "Vzz_axis": "along c", "isotope": "27Al", "quadrupole_coupling_size_MHz": 3.13, "highest_NQR_line_MHz": 0.938}, "Al2": {"Vzz_1e21_V_per_m2": -0.87, "asymmetry": 0.0, "Vzz_axis": "along c", "isotope": "27Al", "quadrupole_coupling_size_MHz": 3.08, "highest_NQR_line_MHz": 0.925}}}, "ground_state": {"method": "r²SCAN", "program": "dft", "energy_above_hull_meV_per_atom": 24, "magnetic_order": "none"}, "notes_on_the_results": {"notes": ["By Löwdin's projections, Al1's p orbital along the axis of Vzz holds 0.90 electrons, and the two across it 0.81 each on average; Al2's p orbital along the axis of Vzz holds 0.88 electrons, and the two across it 0.82 each on average. These counts move charge from anions to cations, so they compare only between sites with like neighbours, and to about 0.03 electron. In our tests an imbalance of under 0.2 electron followed the gradient poorly.", "At Sc1, Sc2, Sc3 and Be, a coarser mesh of k-points may change the gradient by up to a quarter, or by 0.04 × 10²¹ V/m² where it is small."]}, "run_times": {"this_property": ["r²SCAN single point with electric field gradients (10 atoms, 2,166 k-points): 14 s on 16 vCPUs (Intel Xeon).", "r²SCAN single point with electric field gradients (10 atoms, 1,024 k-points): 24 s on 4 vCPUs (Intel Xeon).", "r²SCAN single point (10 atoms, 484 k-points): 19 s on 4 vCPUs (Intel Xeon).", "Together these used 6.6 vCPU-minutes."]}}